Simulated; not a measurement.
{"formula": "Ta2O5", "space_group": "C2/c", "property": "point defect", "of": {"defect": "S on O's site", "site": ["O", "8f", 0.1103, 0.4452, 0.975]}, "method": {"name": "HSE06 supercell at one k-point, with the atoms relaxed from where r²SCAN left them after a search in PBEsol, and corrected for its size, with r²SCAN's changes of energy in a larger supercell of 168 atoms", "program": "VASP 6.6.1, with our DFT code for the band gap and the permittivities, and pydefect 0.10.1 for the correction", "known_error": "This sort of defect wasn't checked systematically, but donors' levels deeper than 0.1 eV were 0.3 eV from measured ones on average, and anion vacancies' 0.5 eV; those tests had no larger supercell and no relaxation in the hybrid."}, "notes": ["No charge more positive than +4 was calculated, though it may reach one, so a level may be missing. An electron that might trap itself beside it wasn't sought. Only the nearest neighbours are listed, so longer bonds may be left out. An element's sites are numbered in the order in which the structure lists them.", "In such a compound of Ta, HSE06's gap may be too wide as well as too narrow, and the levels' depths err with it.", "The remaining notes are on the crystal's structure and ground state.", "In a wide-gap oxide of Ti, V, Nb, Ta, Mo or W, the gap in r²SCAN is typically 0 to 15% below the measured edge of absorption, by our tests."], "caution": "Some of these results are doubtful; see the notes after them.", "values": {"host_band_gap_eV": 4.7, "stable_charges": [4, 0], "further_charges_may_be_stable": true, "transition_levels": [{"charges": "+4/0", "above_valence_band_eV": 2.6, "below_conduction_band_eV": 2.11}]}, "structure": {"cell": {"a": 12.82, "b": 4.867, "c": 5.534, "beta": 103.83}, "sites": [["Ta", "8f", 0.1403, 0.2463, 0.2653], ["O", "4e", 0, 0.1032, 0.25], ["O", "8f", 0.1103, 0.4452, 0.975], ["O", "8f", 0.2049, 0.0707, 0.6276]], "relaxed_in": "r²SCAN", "starting_structure": "a calculated one from the Open Quantum Materials Database"}, "ground_state": {"method": "r²SCAN", "program": "our DFT code", "energy_above_hull_meV_per_atom": 0, "magnetic_order": "none"}, "notes_on_the_results": {"notes": ["Charges from +4 to −2 were calculated, in a supercell of 70 atoms whose images lie 9.7 Å apart. There, at one mean-value k-point, away from Γ, VASP relaxed 119 defect structures with PBEsol, and then, with r²SCAN, the best at each charge that the defect held. A relaxation stops, often at its first step in the second functional, once it is predicted to gain under 4 meV more in the first or 8 meV in the second, and that gain is counted. One that runs out of steps may have up to 50 meV left. The size correction (after Kumagai and Oba) uses a static permittivity of 20 to 47 by axis. Each of three sites of O had its own search through the charges. The numbers here are for the site O2, on which the defect costs least in r²SCAN, to within 0.1 eV, in mid-gap.", "VASP then relaxed the perfect cell and six of the defect's structures in HSE06, on the same lattice. The perfect cell's atoms moved by up to 0.04 Å, which gained 0.08 eV, and the defect's structures were given the same moves beforehand. The valence-band top is the perfect cell's highest level, moved by r²SCAN's step from its k-point to the true top. The gap of 4.70 eV is HSE06's by our DFT code on r²SCAN's structure, plus the 0.01 eV by which relaxing widened it at the cell's k-point. These values leave out spin–orbit coupling, which narrows the ground state's gap by 0.04 eV.", "A charge of −1 isn't counted, since its last carriers may belong to the host, and stay near the defect only in so small a cell. But it may be a real state of the defect.", "With r²SCAN, VASP also relaxed the states that are stable or nearly so in a larger supercell, of 168 atoms whose images lie 12.8 Å apart, and corrected them likewise. That changed their energies by +0.32 eV at +4, +0.28 eV at +3, +0.15 eV at +2, −0.01 eV at +1, −0.03 eV at 0 and −0.03 eV at −1. HSE06 wasn't run in that cell, and its energies at those charges are given the same changes.", "As the Fermi level rises through the gap, the defect's charge seems to go from +4 to 0, then −1. (+4/0) lies 2.60 eV above the valence-band top and 2.11 eV below the conduction-band bottom. It takes more than one electron at once (negative U), and there the charge +3 lies 0.92 eV higher, +2 lies 0.09 eV higher and +1 lies 0.37 eV higher. (0/−1) isn't settled, and came out 4.46 eV above the valence-band top and 0.24 eV below the conduction-band bottom.", "Counting from the valence-band top, the study from r²SCAN's energies, in HSE06's gap of 4.69 eV on r²SCAN's structure, has (+4/0) at 2.44 eV.", "At a charge of 0, it has 2 Ta at 2.21 to 2.37 Å, where O had 2 Ta at 1.83 to 1.99 Å, and lies 0.6 Å off the site. At a charge of −1, with one unpaired electron and 43% of the atoms' spin on one Ta, it has 2 Ta at 2.25 to 2.30 Å, where O had 2 Ta at 1.83 to 1.99 Å, and lies 0.5 Å off the site. At a charge of +4, it has 2 O at 1.54 to 1.59 Å, where O had 2 Ta at 1.83 to 1.99 Å, and lies 1.5 Å off the site, and one Ta atom has moved 1.5 Å away from the defect's site.", "At a charge of +2 it can rearrange, but the best such structure that was found misses being stable by 0.09 eV where it comes nearest: it has 1 O at 1.67 Å, where O had 2 Ta at 1.83 to 1.99 Å, and lies 0.8 Å off the site.", "The defect's own relaxation in HSE06 gained 0.05 eV at +4, 0.04 eV at +3, 0.02 eV at +2, 0.01 eV at +1, 0.01 eV at 0 and 0.03 eV at −1.", "The following capture's numbers are only for information, and aren't settled, since one of its two states isn't counted as stable. At a charge of +1 the defect can capture an electron from the conduction-band bottom, which frees 2.47 eV. The atoms then move, by 2.7 amu^½ Å in mass-weighted distance, and give 1.04 eV to phonons, so the emission peaks at 1.43 eV. Of that relaxation, 0.33 eV is the correction for the cell's size, mostly for the ions' polarisation beyond it. The motion and its forces are only those within the cell. By the forces that set off that motion, the phonons' mean energy is 55 meV, and so the Huang–Rhys factor is 19. That makes the band 0.57 eV wide at half its height in the cold, and 0.64 eV at 300 K. The two states' parabolas cross 0.49 eV up, which is the classical barrier to capture without light. Any error in HSE06's gap passes into these energies. This capture is at the level (+1/0), 2.23 eV above the valence-band top and 2.47 eV below the conduction-band bottom. That isn't among the levels above, since the state at a charge of +1 misses being stable by 0.37 eV where it comes nearest. In that state, with one unpaired electron and 67% of the atoms' spin on one S, it has 2 Ta at 2.39 to 2.43 Å and 8 O at 2.70 to 2.90 Å, where O had 2 Ta at 1.83 to 1.99 Å and 4 O at 2.73 to 2.83 Å, and lies 0.6 Å off the site.", "The levels on the other sites are only for information, and are from r²SCAN's energies in the first supercell, counted from HSE06's valence-band top. On O1 it costs 0.15 eV more in mid-gap, and has (+4/+2) at 1.92 eV; (+2/0) at 2.08 eV. On O3 it costs 1.02 eV more in mid-gap, and has (+4/0) at 2.32 eV."]}, "run_times": {"this_property": ["Our DFT code, r²SCAN single point (14 atoms, 60 k-points): 4 s on 4 vCPUs (AMD EPYC).", "Our DFT code, HSE06 single point with band energies (14 atoms, 36 k-points, bands at 7 k-points): 61 s on 16 vCPUs (AMD EPYC).", "Our DFT code, r²SCAN single point with band energies (14 atoms, 120 k-points, bands at 4 k-points): 8 s on 4 vCPUs (AMD EPYC).", "Our DFT code, r²SCAN DFPT Γ-point phonons, permittivity and Born charges with their ground state (14 atoms, 60 k-points, 60-point k-mesh for the density and further k-points of its own for the field's response): 23 s on 16 vCPUs (AMD EPYC).", "pydefect, finite-size charge corrections, 142 runs: 1 to 3 s each on 4 vCPUs, summing to 5.2 min.", "Its runs, timed or not, include those on the perfect crystal, and the semilocal search for the defect's structures."]}}